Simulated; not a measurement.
{"material": "HfO2 with Lu on 6.25% of the cation sites and compensating vacancies on 1.56% of the O sites, as a (111) film at +2% biaxial strain", "wanted": "its permittivity, stiffness and piezoelectric constants", "series": ["HfO2 with 2 X on cation sites and 1 anion vacancy, in a cell of 32 formula units, as a (111) film at +2% strain: the element X changes", "Fluorite oxides with 2 Lu on cation sites and 1 anion vacancy, in a cell of 32 formula units, as a (111) film at +2% strain: the host changes", "HfO2 with 2 Lu on cation sites and 1 anion vacancy, in a cell of 32 formula units, as a (111) film: the strain changes"], "method": "Plane-wave PAW DFT in our DFT code, at 0 K, in a neutral periodic cell of 32 formula units, Hf30Lu2O63, with a smooth cutoff centred at 570 eV (510 in HSE06). Structures were searched with the learned potential PET-MAD, and relaxed on the forces of r²SCAN+rVV10. The cations are in one fixed quasi-random arrangement. Vacancies and guest anions are on the lowest sites that a search of each stress-free phase found. The search for the tetragonal phase leans against forms in which Hf and Zr lose their eighth bond, so such a form can lie lower. The film is a bulk cell with no surfaces, whose plane is held at this strain from the same composition's stress-free polar phase (positive is tensile). It can stretch and shear out of that plane. The other phases are clamped to that plane, each in the lowest of the orientations that fit it best. One that wasn't found may last in an orientation that fits less well. Values in r²SCAN, PBEsol and LDA are each relaxed again in that functional, on its own lattice. Gaps are between the last filled and the first empty level on four k-points that include Γ, after a search for lower electronic states, and HSE06's are on the r²SCAN+rVV10 structures. Optical permittivities and Born charges are by perturbation theory, on k-points that our DFT code refines. The ions' harmonic response, the stiffness and the Berry phases are by finite differences on the k-point (¼, ¼, ¼).", "definitions": "Permittivities are relative and at fixed strain, stiffnesses are at fixed field, and piezoelectric constants are the proper ones. All are those of one domain, with no part from moving walls, hopping defects or a change of phase. Axes 1, 2 and 3 are x, y and z, which lie along or near each cell's a, b and c. In the polar phase a is the long axis, and c points along the polarisation as counted from the fluorite structure. The tetragonal phase has a cell like the fluorite's, and its fourfold axis is that of its largest shift, which is usually a. d33f is along the normal of the film, with the plane across it clamped. A mean is a third of the trace. Stiffnesses are the slopes of the stress in the strained state, and C13 is that of σ3. The effective polar frequency is that at which one vibration with all the Born charges' strength would give the ions' part of the permittivity. The shifts are means along axis 3, for a field or a strain along it, and linearity is tested only there. Coordinations are Hoppe's effective ones.", "known_errors": ["Mean errors of r²SCAN+rVV10 against measurements at room temperature, with marks that were set beforehand: monoclinic and polar fluorites' static permittivity, 17% on 4 values (mark 25%); bulk yttria-stabilised zirconia's static permittivity, 21% on 4 values (mark 20%) and 44% on 1 change with doping, which misses; doped tetragonal and cubic films' static permittivity, 41% on 6 values (mark 25%), which misses; yttria-stabilised zirconia's optical permittivity, 9% on 1 value (mark 10%).", "For HfO2 and its alloys alone, the sizes were off by these amounts: static permittivity −31 to +145% (8 values).", "For ZrO2 and its alloys alone, the sizes were off by these amounts: static permittivity −11 to +27% (6 values); optical permittivity +9% (1 value).", "Laboratories differ by up to about half on these permittivities. Stiffnesses, piezoelectric constants, strained films and uncompensated vacancies weren't checked against measurements.", "Against denser k-meshes, in one or two doped cells, the semilocal permittivities, stiffnesses and e33 moved by 0.2% at most, and the shears' e by under 2%, but the one k-point splits tetragonal HfO2's two equal principal values by up to 6%.", "In 16 polar cells VASP, along our DFT code's patterns of shifts, differed on average by 2.9% in the ions' part of ε33, 3.7% in e33 and 0.6% in C33.", "In 3 doped hafnias, the standard deviation between two or three quasi-random arrangements was 0 to 2% in the monoclinic phase's mean static permittivity, 1 to 5% in the polar one's, 18 to 39% in the tetragonal one's and 7 to 43% in e33.", "In 5 doped zirconias, the standard deviation between two or three quasi-random arrangements was 0 to 1% in the monoclinic phase's mean static permittivity, 1 to 10% in the polar one's, 2 to 7% in the tetragonal one's and 3 to 32% in e33."], "doubts": ["Some of these results are doubtful; see the notes after them."], "phases": {"polar orthorhombic (Pca2₁)": {"mean_static_permittivity": {"r²SCAN+rVV10": 23.6, "r²SCAN": 24.7, "PBEsol": 25.2, "LDA": 23.5}, "static_permittivity_normal_to_the_film": {"r²SCAN+rVV10": 21.8, "r²SCAN": 22.6, "PBEsol": 23.3, "LDA": 22.2}, "static_permittivity_11_22_33": {"r²SCAN+rVV10": [19.9, 24.9, 25.9], "r²SCAN": [20.3, 26.3, 27.6], "PBEsol": [21.2, 27.1, 27.3], "LDA": [20.2, 25.3, 25.1]}, "mean_optical_permittivity": {"r²SCAN+rVV10": 4.66, "r²SCAN": 4.63, "PBEsol": 5.06, "LDA": 5.08}, "e33_C_per_m2": {"r²SCAN+rVV10": -1.26, "r²SCAN": -1.38, "PBEsol": -1.21, "LDA": -1.15}, "e31_C_per_m2": {"r²SCAN+rVV10": -2.26, "r²SCAN": -2.96, "PBEsol": -2.25, "LDA": -1.57}, "e32_C_per_m2": {"r²SCAN+rVV10": -1.6, "r²SCAN": -1.79, "PBEsol": -1.57, "LDA": -1.38}, "e15_C_per_m2": {"r²SCAN+rVV10": -0.36, "r²SCAN": -0.5, "PBEsol": -0.37, "LDA": -0.2}, "e24_C_per_m2": {"r²SCAN+rVV10": 0.63, "r²SCAN": 0.59, "PBEsol": 0.68, "LDA": 0.75}, "d33f_pm_per_V": {"r²SCAN+rVV10": 0.01, "r²SCAN": -0.15, "PBEsol": 0.27, "LDA": 0.66}, "C11_C22_C33_GPa": {"r²SCAN+rVV10": [314, 383, 384], "r²SCAN": [268, 375, 378], "PBEsol": [299, 365, 367], "LDA": [352, 388, 387]}, "C23_C13_C12_GPa": {"r²SCAN+rVV10": [116, 84, 114], "r²SCAN": [110, 66, 95], "PBEsol": [113, 84, 110], "LDA": [124, 106, 135]}, "C44_C55_C66_GPa": {"r²SCAN+rVV10": [84, 64, 108], "r²SCAN": [81, 53, 101], "PBEsol": [77, 59, 101], "LDA": [82, 71, 111]}, "gap_eV": {"r²SCAN+rVV10": 3.9, "r²SCAN": 4.0, "PBEsol": 3.51, "LDA": 3.46, "HSE06": 5.05}, "lattice_constants_A": {"r²SCAN+rVV10": [5.282, 5.071, 5.103], "r²SCAN": [5.299, 5.083, 5.117], "PBEsol": [5.278, 5.07, 5.101], "LDA": [5.227, 5.028, 5.057]}, "what_explains_them_in_r²SCAN+rVV10": {"angles_deg": [91.4, 91.4, 91.3], "volume_per_cation_site_A3": 34.14, "density_g_per_cm3": 10.203, "by_element": {"Lu": {"coordination": 6.3, "bond_A": 2.229, "bader_charge_e": 2.21, "mean_born_charge_e": 3.84, "shift_against_O_pm_per_MV_per_cm": 1.11, "shift_against_O_pm_per_percent_of_strain": -1.4}, "Hf": {"coordination": 6.6, "bond_A": 2.138, "bader_charge_e": 2.73, "mean_born_charge_e": 5.17, "shift_against_O_pm_per_MV_per_cm": 0.89, "shift_against_O_pm_per_percent_of_strain": -0.93}, "O": {"coordination": 3.4, "bond_A": 2.142, "bader_charge_e": -1.37, "mean_born_charge_e": -2.58}}, "mean_stress_in_the_plane_GPa": 6.7, "anions'_mean_polar_shift_A": 0.251, "vacancies'_and_guest_anions'_sites": [{"what": "anion vacancy", "bonded_sites": ["Hf", "Hf", "Lu"], "nearest_dopant_A": 2.0}], "effective_polar_frequency_per_cm": 280, "ions'_part_of_the_permittivity_33": {"linear": 21.3, "between fields of ±1 MV/cm": 21.3}, "with_the_ions_clamped": {"e33_C_per_m2": 0.56, "C33_GPa": 428}, "ions'_part_of_e33_C_per_m2": {"linear": -1.83, "between strains of ±0.5%": -1.83}}}, "tetragonal (P4₂/nmc)": {"orientation": "It has its fourfold axis at about 55° to the film's normal.", "mean_static_permittivity": {"r²SCAN+rVV10": 27.9, "r²SCAN": 29.0, "PBEsol": 28.7, "LDA": 27.2}, "static_permittivity_normal_to_the_film": {"r²SCAN+rVV10": 24.1, "r²SCAN": 25.2, "PBEsol": 25.2, "LDA": 23.5}, "static_permittivity's_principal_values": {"r²SCAN+rVV10": [19.1, 28.8, 35.8], "r²SCAN": [19.4, 30.3, 37.4], "PBEsol": [20.5, 29.9, 35.7], "LDA": [19.8, 27.9, 33.8]}, "mean_optical_permittivity": {"r²SCAN+rVV10": 4.65, "r²SCAN": 4.62, "PBEsol": 5.04, "LDA": 5.08}, "gap_eV": {"r²SCAN+rVV10": 4.74, "r²SCAN": 4.77, "PBEsol": 4.22, "LDA": 4.21, "HSE06": 5.9}, "lattice_constants_A": {"r²SCAN+rVV10": [5.198, 5.099, 5.085], "r²SCAN": [5.217, 5.109, 5.099], "PBEsol": [5.191, 5.098, 5.084], "LDA": [5.138, 5.058, 5.04]}, "share_of_Hf_and_Zr_with_eight_bonds_of_those_that_vacancies_allow": {"r²SCAN+rVV10": 0.3, "r²SCAN": 0.19, "PBEsol": 0.23, "LDA": 0.34}, "what_explains_them_in_r²SCAN+rVV10": {"angles_deg": [91.3, 92.6, 92.0], "volume_per_cation_site_A3": 33.63, "density_g_per_cm3": 10.357, "by_element": {"Lu": {"coordination": 7.3, "bond_A": 2.288, "bader_charge_e": 2.24, "mean_born_charge_e": 3.89, "shift_against_O_pm_per_MV_per_cm": 1.34}, "Hf": {"coordination": 6.5, "bond_A": 2.132, "bader_charge_e": 2.73, "mean_born_charge_e": 5.17, "shift_against_O_pm_per_MV_per_cm": 1.12}, "O": {"coordination": 3.4, "bond_A": 2.141, "bader_charge_e": -1.37, "mean_born_charge_e": -2.58}}, "mean_stress_in_the_plane_GPa": 2.2, "anions'_mean_tetragonal_shift_along_a_b_c_A": [0.27, 0.01, 0.04], "vacancies'_and_guest_anions'_sites": [{"what": "anion vacancy", "bonded_sites": ["Hf", "Hf", "Hf", "Hf"], "nearest_dopant_A": 4.0}], "effective_polar_frequency_per_cm": 253, "ions'_part_of_the_permittivity_33": {"linear": 27.1, "between fields of ±1 MV/cm": 27.5}}}, "monoclinic (P2₁/c)": {"orientation": "It has its long axis (when stress-free) at about 55° to the film's normal, its twofold axis at about 55° to the film's normal and the normal within its obtuse angle.", "mean_static_permittivity": {"r²SCAN+rVV10": 18.0, "r²SCAN": 18.3, "PBEsol": 18.9, "LDA": 18.1}, "static_permittivity_normal_to_the_film": {"r²SCAN+rVV10": 18.6, "r²SCAN": 18.9, "PBEsol": 19.4, "LDA": 18.5}, "static_permittivity's_principal_values": {"r²SCAN+rVV10": [15.4, 18.8, 19.9], "r²SCAN": [15.3, 19.2, 20.4], "PBEsol": [15.8, 19.9, 21.0], "LDA": [15.3, 19.0, 20.0]}, "mean_optical_permittivity": {"r²SCAN+rVV10": 4.66, "r²SCAN": 4.62, "PBEsol": 5.04, "LDA": 5.08}, "gap_eV": {"r²SCAN+rVV10": 3.99, "r²SCAN": 4.12, "PBEsol": 3.59, "LDA": 3.49, "HSE06": 5.16}, "lattice_constants_A": {"r²SCAN+rVV10": [5.11, 5.306, 4.95], "r²SCAN": [5.131, 5.316, 4.964], "PBEsol": [5.11, 5.308, 4.944], "LDA": [5.058, 5.268, 4.901]}, "what_explains_them_in_r²SCAN+rVV10": {"angles_deg": [90.4, 95.3, 90.6], "volume_per_cation_site_A3": 33.41, "density_g_per_cm3": 10.426, "by_element": {"Lu": {"coordination": 6.3, "bond_A": 2.2, "bader_charge_e": 2.19, "mean_born_charge_e": 3.83, "shift_against_O_pm_per_MV_per_cm": 0.52}, "Hf": {"coordination": 6.6, "bond_A": 2.122, "bader_charge_e": 2.72, "mean_born_charge_e": 5.13, "shift_against_O_pm_per_MV_per_cm": 0.52}, "O": {"coordination": 3.4, "bond_A": 2.123, "bader_charge_e": -1.36, "mean_born_charge_e": -2.56}}, "mean_stress_in_the_plane_GPa": -2.6, "vacancies'_and_guest_anions'_sites": [{"what": "anion vacancy", "bonded_sites": ["Hf", "Hf", "Lu"], "nearest_dopant_A": 2.1}], "effective_polar_frequency_per_cm": 337, "ions'_part_of_the_permittivity_33": {"linear": 14.1, "between fields of ±1 MV/cm": 14.2}}}}, "changes": {"from": "HfO2 with Lu on 6.25% of the cation sites and compensating vacancies on 1.56% of the O sites, as a (111) film at 0% biaxial strain", "the polar phase's static permittivity normal to the film": {"r²SCAN+rVV10": 1.3, "r²SCAN": 1.5, "PBEsol": 1.5, "LDA": 1.5, "methods_agree_on_the_sign": "yes"}, "the polar phase's e33, in C/m²": {"r²SCAN+rVV10": -0.04, "r²SCAN": -0.29, "PBEsol": -0.06, "LDA": 0.13, "methods_agree_on_the_sign": "no"}, "the polar phase's d33 with its plane clamped, in pm/V": {"r²SCAN+rVV10": 1.56, "r²SCAN": 1.54, "PBEsol": 1.75, "LDA": 1.87, "methods_agree_on_the_sign": "yes"}, "the tetragonal phase's static permittivity normal to the film, with its fourfold axis at about 55° to the film's normal": {"r²SCAN+rVV10": -13.9, "r²SCAN": -14.6, "PBEsol": -15.2, "LDA": -9.2, "methods_agree_on_the_sign": "yes", "note": "In at least one method the other case's tetragonal cell is far from its pure phase."}}, "r²SCAN+rVV10_structure_of_the_polar_phase": {"cell_A": [[10.562, -0.119, -0.132], [-0.124, 10.14, -0.132], [-0.124, -0.119, 10.205]], "fractional_positions": {"Lu": "0.9855 0.9925 0.9981; 0.7715 0.4817 0.7422", "Hf": "0.9841 0.9899 0.5023; 0.0163 0.7546 0.7484; 0.0180 0.7578 0.2479; 0.9832 0.4901 0.0000; 0.9841 0.4903 0.4975; 0.0167 0.2579 0.7506; 0.0159 0.2588 0.2472; 0.7673 0.9913 0.7463; 0.7690 0.9971 0.2553; 0.7395 0.7685 0.0180; 0.7356 0.7581 0.5005; 0.7666 0.4942 0.2510; 0.7356 0.2569 0.0020; 0.7342 0.2552 0.4980; 0.4831 0.9895 0.9976; 0.4821 0.9930 0.4973; 0.4943 0.7619 0.7381; 0.5135 0.7577 0.2482; 0.4865 0.4891 0.0037; 0.4874 0.4876 0.5047; 0.5161 0.2560 0.7491; 0.5156 0.2580 0.2475; 0.2607 0.9961 0.7509; 0.2664 0.9952 0.2486; 0.2342 0.7571 0.0007; 0.2322 0.7590 0.4989; 0.2696 0.4914 0.7531; 0.2687 0.4942 0.2530; 0.2333 0.2607 0.0043; 0.2334 0.2582 0.5008", "O": "0.8506 0.8501 0.8729; 0.8848 0.8552 0.6266; 0.8631 0.8589 0.3784; 0.8809 0.8556 0.1335; 0.9295 0.5978 0.8291; 0.8250 0.5939 0.5618; 0.9355 0.5921 0.3192; 0.8149 0.5924 0.0677; 0.8711 0.3463 0.8772; 0.8876 0.3533 0.6220; 0.8611 0.3586 0.3740; 0.8854 0.3628 0.1272; 0.9318 0.0893 0.8092; 0.8142 0.0866 0.5672; 0.9347 0.0953 0.3275; 0.8155 0.0983 0.0825; 0.6079 0.8581 0.8775; 0.6283 0.8908 0.6261; 0.6116 0.8914 0.3773; 0.6345 0.9003 0.1278; 0.5853 0.6463 0.5989; 0.6823 0.6599 0.3230; 0.5744 0.6577 0.0753; 0.6149 0.3927 0.8760; 0.6307 0.3827 0.6189; 0.6138 0.3950 0.3738; 0.6354 0.3926 0.1253; 0.6791 0.1495 0.8272; 0.5695 0.1540 0.5750; 0.6793 0.1586 0.3224; 0.5658 0.1594 0.0713; 0.3571 0.8592 0.8709; 0.3788 0.8639 0.6200; 0.3606 0.8587 0.3711; 0.3885 0.8587 0.1218; 0.4450 0.5947 0.8308; 0.3299 0.6031 0.5845; 0.4352 0.5972 0.3337; 0.3233 0.5951 0.0785; 0.3652 0.3580 0.8769; 0.3860 0.3595 0.6278; 0.3638 0.3602 0.3784; 0.3849 0.3589 0.1285; 0.4338 0.0887 0.8218; 0.3174 0.0957 0.5738; 0.4334 0.0948 0.3245; 0.3195 0.0915 0.0711; 0.1155 0.8867 0.8709; 0.1332 0.8946 0.6226; 0.1131 0.8935 0.3761; 0.1400 0.8886 0.1278; 0.1846 0.6539 0.8230; 0.0735 0.6569 0.5732; 0.1827 0.6570 0.3243; 0.0691 0.6593 0.0722; 0.1172 0.3953 0.8775; 0.1378 0.3958 0.6265; 0.1145 0.3930 0.3761; 0.1363 0.4007 0.1269; 0.1810 0.1589 0.8259; 0.0694 0.1597 0.5729; 0.1835 0.1592 0.3221; 0.0730 0.1683 0.0766"}}, "notes_on_the_results": {"doubts": ["In every method the tetragonal cell has distorted with the cell's own period, and only 19 to 34% of the Hf and Zr that could have eight bonds keep them. That can halve its permittivity."]}, "run_times": ["one phase's search with PET-MAD, and its r²SCAN+rVV10 relaxations in our DFT code, 6 runs (95 atoms): 421 to 2,477 s each on 8 vCPUs (AMD EPYC).", "one phase's r²SCAN+rVV10 relaxations in our DFT code as a clamped film, with starts and steps from PET-MAD, 3 runs (95 atoms): 135 to 549 s each on 8 vCPUs (AMD EPYC, Intel Xeon).", "r²SCAN+rVV10 relaxations and responses to fields and strains, for 3 phases, in our DFT code (95 atoms): 11,368 s on 16 vCPUs (AMD EPYC 9755).", "the phases relaxed again in r²SCAN, in our DFT code, with steps from PET-MAD (95 atoms): 174 s on 8 vCPUs (AMD EPYC).", "r²SCAN relaxations and responses to fields and strains, for 3 phases, in our DFT code (95 atoms): 2,265 s on 16 vCPUs (Intel Xeon).", "the phases relaxed again in PBEsol, in our DFT code, with steps from PET-MAD (95 atoms): 256 s on 8 vCPUs (Intel Xeon).", "PBEsol relaxations and responses to fields and strains, for 3 phases, in our DFT code (95 atoms): 3,414 s on 16 vCPUs (Intel Xeon).", "the phases relaxed again in LDA, in our DFT code, with steps from PET-MAD (95 atoms): 161 s on 8 vCPUs (AMD EPYC).", "LDA relaxations and responses to fields and strains, for 3 phases, in our DFT code (95 atoms): 1,603 s on 16 vCPUs (Intel Xeon).", "HSE06 single points in our DFT code, with a search for lower electronic states (95 atoms): 33 s on one H100."]}